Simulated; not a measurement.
{"fragment": "N(CH3)2", "formula": "C2H6N", "face": "CsCl-type RuSi(110)", "about": "Part of a network of reactions for the thermal atomic layer deposition of RuSi on itself. The slab was cut from the crystal at rev-vdW-DF2's lattice (a = 2.931 Å), and is 6.3 Å thick, with its lowest 50% of atoms held and Ru and Si outermost. In rev-vdW-DF2 it had the lowest surface energy of 8 endings of 5 low-index faces that aren't polar, each in its smallest cell, at chemical potentials midway between those of the film's equilibria with its two neighbouring solids. In rev-vdW-DF2's tests of this slab with Cl, CO and an adatom, a finer k-mesh than the energies' moved an energy of adsorption by up to 0.03 eV (1.5%), a wider cell (where the site was the same) by 0.02 eV (1.1%), and more held layers by 0.04 eV (2.2%), where the percentages are of those energies' mean size. The film is taken to be this form of the crystal, though it may grow in another, or be amorphous.", "method": "Plane-wave PAW DFT. rev-vdW-DF2 made the structures and vibrations, from starts that learned potentials proposed, and r²SCAN+rVV10, optB88-vdW and RPBE are single points on those structures. optB88-vdW is close kin to rev-vdW-DF2, so their agreement shows little, and RPBE has no dispersion, so it binds large fragments too weakly. A star marks what is adsorbed. Each fragment is alone in its cell on a clean face, where a film that grows is crowded and rough. Energies are electronic, with no zero-point energy unless they say so. The slab is Ru32Si32, with its lowest 32 atoms held, in a cell of 0.97 nm² by 22.5 Å, with a dipole correction. Its k-mesh is 2×2 shifted for structures and 3×3 for energies, which are extrapolated from a Gaussian smearing of 0.2 eV. Each energy had a search for lower electronic states. rev-vdW-DF2's also tested for a magnet, and the other methods have spin only where it found one. Free molecules and solids were relaxed in rev-vdW-DF2 too, in cells and meshes of their own, and each method has one cutoff for them and the slab. Atoms count as bonded within 1.22 times the sum of their covalent radii plus 0.1 Å, and hollows of different stacking aren't told apart. Wavenumbers are with the slab held still, so by the reduced mass the stretch of a bond to one of its atoms is too low, by up to about half where that atom is much the lighter.", "search": "The learned potential PET-MAD relaxed 112 starts, which were made by docking it at random sites. It then tried 64 changes to the lowest. Another learned potential relaxed 144 more starts. DFT relaxed 5 of the proposed structures.", "known_errors": ["Against 9 binding energies of H, O and small molecules on Ru, Rh and Ir, derived from measurements, the mean absolute error was 0.33 eV (29% of the mean size) in rev-vdW-DF2, 0.49 (43%) in r²SCAN+rVV10, 0.33 (29%) in optB88-vdW and 0.29 (25%) in RPBE. In rev-vdW-DF2, all of them were too strong. RPBE's error is mostly that of NH₃ and two alkanes, which it binds too weakly or not at all. In rev-vdW-DF2, 7 differences between them of over 0.2 eV (0.61 on average) were 25% off, and 100% had the right sign. So rev-vdW-DF2 missed our pass mark (0.2 eV and 25%, with differences under 50% off and 85% right in sign). Trends between faces are barely tested. No measured case had a halogen, a precursor or a large ligand, or was on Mo or a compound.", "A random 75 early fragments were searched again, about three times as hard and from another seed. In rev-vdW-DF2 that found a state over 0.1 eV lower (3% of a mean formation energy) in 6 of them, by at most 0.8 eV. The larger ones among them had had about 50 to 65 starts on PET-MAD, where later ones have 112."], "first_starts_that_became_something_else_on_PET-MAD": {"CH3NCH2* + H*": 10}, "formation_energy_eV": {"reaction": "2 CH4(g) + NH3(g) → N(CH3)2* + 2.5 H2(g)", "rev-vdW-DF2": 1.49, "r²SCAN+rVV10": 1.71, "optB88-vdW": 1.39, "RPBE": 2.69, "range": "1.30 eV, 71% of their mean size (0.32 eV without RPBE)", "signs": "agree"}, "in_rev-vdW-DF2": {"bonded": "N to 1 Ru and 1 Si", "bonds_to_the_slab_Å": {"N5–Si(s)": [1.86], "N5–Ru(s)": [2.34]}, "own_bonds_Å": {"C1–H2": 1.11, "C1–H3": 1.1, "C1–H4": 1.1, "C1–N5": 1.48, "N5–C6": 1.47, "C6–H7": 1.1, "C6–H8": 1.1, "C6–H9": 1.1}, "bader_charge_e": -0.61, "bader_charges_e": {"C1": 0.31, "H2": -0.01, "H3": 0.01, "H4": 0.02, "N5": -1.29, "C6": 0.31, "H7": 0.01, "H8": 0.02, "H9": 0.02}, "work_function_eV": {"clean": 5.14, "with_it": 4.32}, "d_band_centre_of_the_bonded_atoms_when_clean_eV": -1.33, "largest_move_of_a_slab_atom_Å": 0.44, "wavenumbers_cm-1": "100 111 153 219 235 272 310 402 503 891 1005 1061 1106 1119 1191 1369 1380 1404 1422 1428 1442 2809 2902 2917 2970 2976 3008", "poses_and_their_eV_above_it_on_the_structures_mesh": [["N to 1 Ru and 1 Si", 0.0], ["N to 1 Si", 0.09], ["N to 1 Ru", 0.21]], "structure_Å": "C1 0.00 0.00 2.66; H2 0.21 0.89 2.03; H3 0.76 -0.02 3.46; H4 -1.00 0.14 3.11; N5 0.04 -1.25 1.88; C6 -0.12 -2.37 2.82; H7 0.60 -2.28 3.65; H8 -1.15 -2.37 3.23; H9 0.05 -3.33 2.32; Si(s) 1.21 -1.31 0.43; Ru(s) -1.28 -1.18 -0.05"}, "run_times": ["a search for a fragment's poses with the learned potential PET-MAD (73 atoms): 252 s on 16 vCPUs (AMD EPYC).", "relaxations with a learned potential, and not DFT (73 atoms): 26 s on one shared H100.", "rev-vdW-DF2 relaxation of a slab, 6 runs (64 to 73 atoms): 22 to 212 s each on 16 vCPUs (AMD EPYC, Intel Xeon).", "rev-vdW-DF2 single point on a slab, with a search for lower electronic states, 4 runs (64 to 73 atoms): 13 to 756 s each on 16 vCPUs (AMD EPYC, Intel Xeon).", "r²SCAN+rVV10 single point on a slab, with a search for lower electronic states, 2 runs (64 to 73 atoms): 57 to 79 s each on 16 vCPUs (AMD EPYC).", "optB88-vdW single point on a slab, with a search for lower electronic states, 2 runs (64 to 73 atoms): 24 to 25 s each on 16 vCPUs (AMD EPYC).", "RPBE single point on a slab, with a search for lower electronic states, 2 runs (64 to 73 atoms): 15 to 55 s each on 16 vCPUs (AMD EPYC, Intel Xeon).", "rev-vdW-DF2 force constants of an adsorbate by finite differences in the DFT code, 2 runs (73 atoms): 230 to 447 s each on 16 vCPUs (AMD EPYC, Intel Xeon)."]}